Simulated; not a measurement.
{"formula": "Ti6Pt7Ga16", "space_group": "Fm-3m", "property": "electric field gradients and quadrupole couplings", "method": {"name": "r²SCAN", "program": "dft", "known_error": "These runs use's own PAW data, which differ from the ground state's."}, "notes": ["The gradients are for atoms at rest. Vzz is the tensor's principal value of largest size. A coupling is the size of eQVzz/h, for the isotope's tabulated quadrupole moment Q (Stone, IAEA, INDC(NDS)-0833, 2021). A site's number counts its element's sites in the structure's order.", "Spin–orbit coupling is left out, which can move the gradients at and beside Pt. In our tests it moved some heavy elements' by next to nothing, and Bi's in Bi₂Se₃ by over half."], "caution": "Some of these results are doubtful; see the notes after them.", "values": {"sites": {"Ti": {"Vzz_1e21_V_per_m2": 1.85, "asymmetry": 0.0, "isotope": "49Ti", "quadrupole_coupling_size_MHz": 11.0, "highest_NQR_line_MHz": 2.37}, "Pt1": {"Vzz_1e21_V_per_m2": 0.0}, "Pt2": {"Vzz_1e21_V_per_m2": 8.74, "asymmetry": 0.0, "Vzz_axis": "along ⟨110⟩"}, "Ga1": {"Vzz_1e21_V_per_m2": -1.29, "asymmetry": 0.0, "isotope": "69Ga", "quadrupole_coupling_size_MHz": 5.33, "highest_NQR_line_MHz": 2.67}, "Ga2": {"Vzz_1e21_V_per_m2": 4.66, "asymmetry": 0.0, "isotope": "69Ga", "quadrupole_coupling_size_MHz": 19.3, "highest_NQR_line_MHz": 9.64}}}, "structure": {"cell": {"a": 12.237}, "sites": [["Ti", "24e", 0.3245, 0, 0], ["Pt", "4a", 0, 0, 0], ["Pt", "24d", 0, 0.25, 0.25], ["Ga", "32f", 0.1217, 0.1217, 0.1217], ["Ga", "32f", 0.3462, 0.3462, 0.3462]], "relaxed_in": "r²SCAN", "starting_structure": "a calculated one from the Materials Project"}, "ground_state": {"method": "r²SCAN", "program": "dft", "energy_above_hull_meV_per_atom": 94, "magnetic_order": "none"}, "notes_on_the_results": {"notes": ["By Löwdin's projections in the DFT code, Pt2's d orbitals hold 8.96 electrons, and dxy + dx²−y² − (dxz + dyz)/2 − dz² is −0.04, with z along the axis of Vzz. These counts move charge from anions to cations, so they compare only between sites with like neighbours, and to about 0.03 electron. A positive imbalance makes Vzz more positive, but uneven p orbitals, which aren't counted, often outweigh it.", "The gradient at Pt2 is what is left of large parts that cancel.", "At Ti, Ga1 and Ga2, a coarser mesh of k-points may change the gradient by up to a quarter, or by 0.04 × 10²¹ V/m² where it is small.", "We haven't compared a gradient at Pt2 with measurement, so the known error doesn't cover it.", "The remaining notes are on the crystal's structure and ground state.", "Started from a learned potential's guess instead, DFT relaxes the crystal into another form, with space group Fm-3m and 15.75 Å³ per atom, which is 5 meV per atom lower, and which the energy above the hull doesn't count."]}, "run_times": {"this_property": ["r²SCAN single point with electric field gradients (29 atoms, 6×6×6 k-mesh): 2.0 min on 4 vCPUs (Intel Xeon).", "r²SCAN single point with electric field gradients on a coarser k-mesh as a check (29 atoms, 5×5×5 k-mesh): 26 s on 4 vCPUs (Intel Xeon).", "r²SCAN single point (29 atoms, 6×6×6 k-mesh): 20 s on 16 vCPUs (AMD EPYC).", "Together these used 15 vCPU-minutes."]}}